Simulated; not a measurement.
{"formula": "Cr3Ta8O24", "space_group": "Pmm2", "property": "Bader charges", "method": {"name": "r²SCAN+U (U = 1 eV on Cr), with Bader's analysis of the density", "program": "our DFT code", "known_error": "In our tests on over 100 crystals, our DFT code's and VASP's mean charges of an element differed by 0.01 e in the median, and by about 0.3 e at most, in perchlorates, where our DFT code's match a calculation with all the electrons."}, "notes": ["Sites are numbered by element in the order of the structure's list, and are given only where an element's atoms differ by 0.05 e or more.", "A Bader charge is not an oxidation state: in a salt it's usually smaller, and in an alloy it also counts how the atoms share the space.", "Our own script averages the atoms' charges, and gives any maximum of the density on a bond between two like atoms of a non-metal or metalloid to those atoms.", "Electrons between the atoms, as in an electride, count as an atom's unless the density has a maximum there.", "The values leave out spin–orbit coupling.", "The remaining notes are on the crystal's structure and ground state.", "r²SCAN+U can choose the wrong magnetic order, or give one to a crystal that really has none."], "caution": "The crystal's structure or ground state is in some doubt; see the notes after the results.", "structure": {"cell": {"a": 6.675, "b": 6.674, "c": 9.111}, "sites": [["Cr", "1a", 0, 0, 0], ["Cr", "1b", 0, 0.5, 0.4947], ["Cr", "1c", 0.5, 0, 0.5003], ["Ta", "1a", 0, 0, 0.3335], ["Ta", "1a", 0, 0, 0.6669], ["Ta", "1b", 0, 0.5, 0.162], ["Ta", "1b", 0, 0.5, 0.8275], ["Ta", "1c", 0.5, 0, 0.1691], ["Ta", "1c", 0.5, 0, 0.8066], ["Ta", "1d", 0.5, 0.5, 0.3629], ["Ta", "1d", 0.5, 0.5, 0.9902], ["O", "2e", 0.1946, 0, 0.4986], ["O", "2e", 0.195, 0, 0.8309], ["O", "2e", 0.1983, 0, 0.168], ["O", "2f", 0.2853, 0.5, 0.484], ["O", "2f", 0.2876, 0.5, 0.8557], ["O", "2f", 0.3022, 0.5, 0.1665], ["O", "2g", 0, 0.2988, 0.3279], ["O", "2g", 0, 0.301, 0.6659], ["O", "2g", 0, 0.3025, 0.0017], ["O", "2h", 0.5, 0.1898, 0.6641], ["O", "2h", 0.5, 0.1968, 0.0038], ["O", "2h", 0.5, 0.197, 0.3265]], "relaxed_in": "r²SCAN+U (U = 1 eV on Cr)", "starting_structure": "a calculated one from the Materials Project"}, "values": {"mean_charges_e": {"Cr": 1.87, "Ta": 3.0, "O": -1.23}, "charges_of_unlike_sites_e": {"Cr1": 1.85, "Cr2": 1.93, "Cr3": 1.83, "Ta1": 2.99, "Ta2": 3.0, "Ta3": 3.0, "Ta4": 3.01, "Ta5": 3.07, "Ta6": 2.91, "Ta7": 2.97, "Ta8": 3.06, "O1": -1.25, "O2": -1.27, "O3": -1.28, "O4": -1.11, "O5": -1.16, "O6": -1.31, "O7": -1.26, "O8": -1.25, "O9": -1.26, "O10": -1.07, "O11": -1.31, "O12": -1.27}, "mean_basin_volumes_Å3": {"Cr": 8.0, "Ta": 9.2, "O": 12.8}}, "ground_state": {"method": "r²SCAN+U", "program": "our DFT code", "energy_above_hull_meV_per_atom": 51, "magnetic_order": "ferrimagnetic", "kind_of_order_is_decided_in_this_method": false}, "notes_on_the_results": {"notes": ["The remaining notes are on the crystal's structure and ground state.", "The lowest calculated mixture of competing phases rests on the fitted energy of Cr, with which that metal's compounds are usually off by 0.1 eV for each of its atoms, and seldom by over 0.3. Alloys and other metal-rich compounds of Cr are left out in r²SCAN+U, and one of them might lower the mixture.", "The magnetic order is undecided, since the lowest states are too close to rank with confidence.", "The ground state's Fermi level lies about 0.6 eV above a gap of about 1.3 eV, with 1 electron between them for every 35 atoms.", "The crystal comes out as a metal with its U, which suits insulators: a U favours moments, and an order of charges or orbitals that would open a gap can be missed."]}, "run_times": {"this_property": ["Our DFT code, r²SCAN+U single point with Bader charges (35 atoms, 240 k-points, spin-polarised): 3.1 min on 16 vCPUs (AMD EPYC)."]}}